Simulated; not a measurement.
{"formula": "AgAlO2", "space_group": "R-3m", "property": "point defect", "of": {"defect": "N on O's site"}, "method": {"name": "HSE06 supercell at one k-point, with the atoms held where r²SCAN left them after a search in PBEsol, and corrected for its size", "program": "VASP 6.6.1, with our DFT code for the band gap and the permittivities, and pydefect 0.10.1 for the correction", "known_error": "Only two deep acceptors' levels were checked, which were 0.06 and 0.13 eV deeper than measured."}, "notes": ["Charges from +1 to −1 were calculated, in a supercell of 72 atoms whose images lie 9.5 Å apart. There, at one mean-value k-point, away from Γ, VASP relaxed six defect structures with PBEsol, and then, with r²SCAN, the best at each charge that the defect held. A relaxation stops, often at its first step in the second functional, once it is predicted to gain under 4 meV more in the first or 8 meV in the second, and that gain is counted. One that runs out of steps may have up to 50 meV left. The size correction (after Kumagai and Oba) uses a static permittivity of 8.1 to 11.0 by axis.", "Only the nearest neighbours are listed, so longer bonds may be left out.", "The remaining notes are on the crystal's structure and ground state.", "r²SCAN puts Cu's and Ag's filled d levels too high, so such a compound's gap is typically 0.8 to 1.5 eV too narrow, and can close."], "caution": "Some of these results are doubtful; see the notes after them.", "values": {"host_band_gap_eV": 2.8, "stable_charges": [0, -1], "transition_levels": [{"charges": "0/-1", "above_valence_band_eV": 0.96, "below_conduction_band_eV": 1.84}]}, "structure": {"cell": {"a": 2.88, "c": 18.39}, "sites": [["Ag", "3a", 0, 0, 0], ["Al", "3b", 0, 0, 0.5], ["O", "6c", 0, 0, 0.1148]], "relaxed_in": "r²SCAN", "starting_structure": "a calculated one from the Materials Cloud three-dimensional crystals database, as copied in the data set Massive Atomic Diversity"}, "ground_state": {"method": "r²SCAN", "program": "our DFT code", "energy_above_hull_meV_per_atom": 0, "magnetic_order": "none"}, "notes_on_the_results": {"notes": ["VASP then ran HSE06 on three of the defect's structures and on the perfect cell, with the atoms held. Those are the states that were stable in r²SCAN or might become so, and the hybrid hasn't tested any other charge. The valence-band top is the perfect cell's highest level, moved by r²SCAN's step from its k-point to the true top, and the gap of 2.8 eV is HSE06's by our DFT code.", "As the Fermi level rises through the gap, the defect's charge goes from 0 to −1. (0/−1) lies 0.96 eV above the valence-band top and 1.84 eV below the conduction-band bottom. No positive state was found to be stable in the gap.", "Counting from the valence-band top, the study from r²SCAN's energies, in the same gap, has (0/−1) at 1.18 eV.", "At a charge of −1, it has 3 Al at 1.91 Å and 1 Ag at 2.02 Å, where O had 3 Al at 1.92 Å and 1 Ag at 2.11 Å. At a charge of 0, with one unpaired electron and 67% of the atoms' spin on one N, it has 3 Al at 1.94 to 2.07 Å and 1 Ag at 2.00 Å, where O had 3 Al at 1.92 Å and 1 Ag at 2.11 Å.", "HSE06 often makes so wide a gap too narrow, by a few tenths of an eV or, in the widest, by over 2 eV, so levels may lie further from one edge or both than is given, and one just inside the true gap may be missed."]}, "run_times": {"this_property": ["Our DFT code, r²SCAN single point (4 atoms, 256 k-points): 3 s on 4 vCPUs (AMD EPYC).", "Our DFT code, HSE06 single point with band energies (4 atoms, 256 k-points, bands at 2 k-points): 15 s on 16 vCPUs (AMD EPYC).", "Our DFT code, r²SCAN single point with band energies (4 atoms, 400 k-points, bands at 4 k-points): 5 s on 4 vCPUs (AMD EPYC).", "Our DFT code, r²SCAN DFPT Γ-point phonons, permittivity and Born charges with their ground state (4 atoms, 256 k-points, 256-point k-mesh for the density and further k-points of its own for the field's response): 12 s on 4 vCPUs (AMD EPYC).", "pydefect, finite-size charge corrections, 14 runs: 2 to 4 s each on 4 vCPUs, summing to 39 s.", "Its runs, timed or not, include those on the perfect crystal, and the semilocal search for the defect's structures."]}}